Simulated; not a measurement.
{"formula": "Pd3Ag2Sb2", "space_group": "R-3m", "property": "Mössbauer parameters", "of": {"nucleus": "121Sb"}, "method": {"name": "r²SCAN", "program": "dft", "known_error": "In our tests its isomer shifts missed 16 measured ones by 0.5 mm/s on average, and its quadrupole couplings missed 83 measured ones of various elements, three of them Sb's, by 10% in the median."}, "notes": ["The parameters are for atoms at rest. Velocities are for the γ ray of 37.13 keV. The coupling is eQVzz, for the ground level's tabulated quadrupole moment Q of −543 mb (Stone, IAEA, INDC(NDS)-0833, 2021).", "The isomer shift is against InSb, from the density at the nucleus by a straight line that is fitted to the measured shifts of 16 sites. In our tests that line put InSb itself at +0.47 mm/s, and not at zero. How well it ranks similar crystals hasn't been tested.", "Spin–orbit coupling is left out, which can move the gradients at and beside Sb. In our tests it moved some heavy elements' by next to nothing, and Bi's in Bi₂Se₃ by over half."], "values": {"sites": {"Sb": {"isomer_shift_mm_per_s": -0.57, "quadrupole_coupling_mm_per_s": -3.68, "Vzz_1e21_V_per_m2": 8.4, "asymmetry": 0, "Vzz_axis": "along c (towards a neighbouring Pd)"}}}, "structure": {"cell": {"a": 4.594, "c": 20.971}, "sites": [["Pd", "3a", 0, 0, 0], ["Pd", "6c", 0, 0, 0.2735], ["Ag", "6c", 0, 0, 0.1383], ["Sb", "6c", 0, 0, 0.404]], "relaxed_in": "r²SCAN", "starting_structure": "a calculated one from the Alexandria database"}, "ground_state": {"method": "r²SCAN", "program": "dft", "energy_above_hull_meV_per_atom": 56, "magnetic_order": "none"}, "notes_on_the_results": {"notes": ["By Löwdin's projections, Sb's valence shell holds 1.70 s and 3.47 p electrons, of which the p orbital along the axis of Vzz holds 1.11 electrons, and the two across it 1.18 each on average. These counts move charge from anions to cations, so they compare only between sites with like neighbours, and to about 0.03 electron. In our tests an imbalance of under 0.2 electron followed the gradient poorly. In a few test crystals an s electron was worth about −19 mm/s of shift, and a p electron +1."]}, "run_times": {"this_property": ["r²SCAN single point with electric field gradients (7 atoms, 4,000 k-points): 15 s on 16 vCPUs (AMD EPYC).", "r²SCAN single point with electric field gradients (7 atoms, 1,568 k-points): 23 s on 4 vCPUs (AMD EPYC).", "r²SCAN single point (7 atoms, 864 k-points): 24 s on 4 vCPUs (AMD EPYC).", "Together these used 7.1 vCPU-minutes."]}}